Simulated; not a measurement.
{"guest": "Sb", "face": "C54-TiSi₂(111)", "about": "Sb in place of Ti, from the face inwards. That bears on whether it gathers at the face of a growing film of TiSi2, or is buried in it. The face was cut from the crystal with a = 4.81, b = 8.27, c = 8.54 Å, with Si outermost.", "method": "Plane-wave PAW DFT in VASP 6.6.1, with its usual datasets at 450 eV. rev-vdW-DF2 made the structures, from the proposals of the learned potential PET-MAD. RPBE, BEEF-vdW and r²SCAN+rVV10 are single points on those, with all lengths scaled to each one's own lattice. The face is an ideal one, in a small cell with no other defect, and energies are electronic unless they say otherwise. The slab is Ti18Si36, 10.6 Å thick with its lowest 15 atoms held, in a cell of 0.68 nm² by 24.4 Å. Its k-mesh is 3×2 shifted for structures and 5×4 shifted for energies, which are extrapolated from a Gaussian smearing of 0.2 eV, and have a dipole correction. The slab's runs have no spin, and each state was tested for a magnet from one start in rev-vdW-DF2. As the clean slab relaxed, an atom moved by 1.07 Å from the ideal cut. Against rev-vdW-DF2's, lengths are +0.7% in RPBE, -0.1% in BEEF-vdW, -0.4% in r²SCAN+rVV10. The guest is counted from SbH3 less 3/2 H2, in the gas, and the atom that it replaces from solid Ti, which needn't be in equilibrium with this compound.", "search": "One Ti atom was replaced in each of 3 of its planes. At each site, PET-MAD relaxed 32 starts up to 1.5 Å off the site, and DFT the lowest one or two that stayed within 2.4 Å of it and left the other atoms on theirs. Any structure in which whole planes of the film had slid was set aside, even if lower, since these values are for the unfaulted film. The guest may be lower between the atoms, on top of the face, or where a neighbour has filled the site, none of which is sought here, and nor is any barrier.", "known_errors": ["Our check against measurements, mostly quoted ones, had only lone atoms in pure metals, with no halogen and only two on a lattice site. It added the interstitials' zero-point energies. For the deepest H's energy against the enthalpy of solution in the bulk, in 14 cases (H), rev-vdW-DF2 was off by a mean 0.11 eV (24% of their mean size), and by 21% in the changes between them, which met our mark. The first figure is 42% in RPBE, 52% in BEEF-vdW and 23% in r²SCAN+rVV10. For the face's state against the deepest, beside the enthalpy of segregation, in 15 cases (C, S, Si and H), rev-vdW-DF2 was off by a mean 0.29 eV (23% of their mean size), and by 56% in the changes between them, which missed our mark. The first figure is 25% in RPBE, 25% in BEEF-vdW and 30% in r²SCAN+rVV10. Those on a lattice site were off by 0.70 eV (50%) and 0.75 eV (79%), against measurements that we had marked beforehand as weak.", "In random samples, the differences between a case's states and tops moved by a mean 0.01 eV (1% of their mean size) and at most 0.10 eV, in 174 cases, with two more k-points each way in rev-vdW-DF2. Lone atoms' formation energies then moved by a mean 0.01 eV (1% of their mean size) and at most 0.14 eV, in 171 cases. The Bader charges' grid wasn't tested.", "Our DFT code, a second code with its own datasets, differed on the energies between states and tops by a mean 0.02 eV (1% of their mean size) and at most 0.14 eV, in 122 cases, and in r²SCAN+rVV10 by a mean 0.02 eV (1% of their mean size) and at most 0.15 eV, in 122 cases. It didn't repeat the formation energies.", "On lattice sites, a larger slab moved those differences in rev-vdW-DF2 by a mean 0.11 eV (13% of their mean size) and at most 0.53 eV, in 18 cases, and the formation energies by a mean 0.09 eV (5% of their mean size) and at most 0.59 eV, in 20 cases.", "Between the atoms, a larger slab moved those differences in rev-vdW-DF2 by a mean 0.08 eV (4% of their mean size) and at most 0.37 eV, in 9 cases, and the formation energies by a mean 0.05 eV (4% of their mean size) and at most 0.20 eV, in 9 cases.", "With three times the starts, on the same potential, 1 of 119 states and 1 of 15 tops were new or over 0.05 eV lower."], "sites": [{"site_under_the_outermost_atoms_Å": 1.0, "the_guest_lies": "beside or over the vacancy, rather than in it", "formation_energy_eV": {"rev-vdW-DF2": 0.58, "RPBE": 0.95, "BEEF-vdW": 0.7, "r²SCAN+rVV10": 0.78, "range": "0.37 eV, 49% of their mean size", "signs": "agree"}, "energy_over_that_at_4.7_Å_eV": {"rev-vdW-DF2": -2.94, "RPBE": -2.99, "BEEF-vdW": -3.12, "r²SCAN+rVV10": -3.29, "range": "0.35 eV, 11% of their mean size", "signs": "agree"}, "in_rev-vdW-DF2": {"move_off_the_site_Å": 2.09, "height_over_the_clean_face's_outermost_atoms_Å": 1.07, "nearest_neighbours_Å": {"Si": [2.62, 2.71, 2.72]}, "bader_charge_e": 0.05, "largest_move_of_a_film_atom_Å": 0.33, "it_and_its_neighbours_Å": "Sb 0.00 0.00 1.07; Si -1.42 -1.28 -0.72; Si 2.40 -0.69 0.01; Si -1.25 2.09 -0.15"}}, {"site_under_the_outermost_atoms_Å": 1.8, "the_guest_lies": "beside or over the vacancy, rather than in it", "formation_energy_eV": {"rev-vdW-DF2": 1.34, "RPBE": 1.74, "BEEF-vdW": 1.53, "r²SCAN+rVV10": 1.67, "range": "0.40 eV, 25% of their mean size", "signs": "agree"}, "energy_over_that_at_4.7_Å_eV": {"rev-vdW-DF2": -2.19, "RPBE": -2.2, "BEEF-vdW": -2.28, "r²SCAN+rVV10": -2.41, "range": "0.22 eV, 10% of their mean size", "signs": "agree"}, "in_rev-vdW-DF2": {"move_off_the_site_Å": 2.34, "height_over_the_clean_face's_outermost_atoms_Å": 0.58, "nearest_neighbours_Å": {"Si": [2.76, 2.85, 2.86, 3.02], "Ti": [3.25]}, "bader_charge_e": 0.05, "largest_move_of_a_film_atom_Å": 0.46, "it_and_its_neighbours_Å": "Sb 0.00 0.00 0.58; Si 1.49 -1.77 -0.92; Si -2.22 1.11 -0.82; Si 1.89 2.10 0.09; Si -2.67 -1.31 0.05; Ti -0.80 -2.76 -0.93"}}, {"site_under_the_outermost_atoms_Å": 4.7, "the_guest_lies": "in the site", "formation_energy_eV": {"rev-vdW-DF2": 3.53, "RPBE": 3.94, "BEEF-vdW": 3.82, "r²SCAN+rVV10": 4.07, "range": "0.54 eV, 14% of their mean size", "signs": "agree"}, "in_rev-vdW-DF2": {"move_off_the_site_Å": 0.16, "height_over_the_clean_face's_outermost_atoms_Å": -4.83, "nearest_neighbours_Å": {"Si": [2.62, 2.73, 2.83, 2.88, 2.91, 2.95, 2.95, 2.96, 2.98, 3.15], "Ti": [3.04, 3.13, 3.14]}, "bader_charge_e": -0.01, "largest_move_of_a_film_atom_Å": 0.35, "it_and_its_neighbours_Å": "Sb 0.00 0.00 -4.83; Si -0.85 -0.96 -7.12; Si -1.46 -2.21 -4.19; Si 2.58 0.98 -4.19; Si 0.25 2.20 -2.98; Si 0.98 1.09 -7.35; Si -1.55 2.20 -6.04; Si -0.50 -0.89 -2.07; Si -2.26 1.15 -3.30; Si 2.50 -1.09 -6.02; Ti -2.95 0.02 -5.56; Ti 0.80 -2.95 -5.51; Ti 0.94 2.92 -5.52; Si 1.80 -2.02 -3.21"}}], "run_times": ["rev-vdW-DF2 single points on a crystal at several volumes in VASP, 2 runs (2 to 6 atoms): 539 to 784 s each on 16 vCPUs (AMD EPYC).", "RPBE single points on a crystal at several volumes in VASP, 2 runs (2 to 6 atoms): 63 to 281 s each on 16 vCPUs (AMD EPYC).", "BEEF-vdW single points on a crystal at several volumes in VASP, 2 runs (2 to 6 atoms): 542 to 917 s each on 16 vCPUs (AMD EPYC).", "r²SCAN+rVV10 single points on a crystal at several volumes in VASP, 2 runs (2 to 6 atoms): 160 to 1,004 s each on 16 vCPUs (AMD EPYC).", "a search with the learned potential PET-MAD, 4 runs (54 atoms): 59 to 129 s each on 16 vCPUs (AMD EPYC).", "rev-vdW-DF2 relaxation of a slab in VASP, with the learned potential PET-MAD choosing the steps, 7 runs (54 atoms): 352 to 879 s each on 16 vCPUs (AMD EPYC, Intel Xeon).", "rev-vdW-DF2 single point on a slab in VASP, with Bader's charges by critic2, 4 runs (54 atoms): 567 to 1,254 s each on 16 vCPUs (AMD EPYC).", "RPBE, BEEF-vdW and r²SCAN+rVV10 single points on a slab in VASP, 4 runs (54 atoms): 1,650 to 3,074 s each on 16 vCPUs (AMD EPYC, Intel Xeon).", "rev-vdW-DF2 test for spin in VASP, 4 runs (54 atoms): 714 to 1,102 s each on 16 vCPUs (AMD EPYC, Intel Xeon).", "rev-vdW-DF2 relaxation of a molecule, and its single points in four functionals, in VASP, 2 runs (2 to 4 atoms): 132 to 213 s each on 16 vCPUs (AMD EPYC)."]}